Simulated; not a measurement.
{"formula": "Cu3NbSe4", "space_group": "P-43m", "property": "Seebeck coefficient against doping and temperature", "of": {"carriers": "electrons"}, "method": {"name": "Boltzmann equation at a constant relaxation time, on HSE06's bands with spin–orbit coupling, as our own script fitted them to its levels and r²SCAN's", "program": "The DFT code and BoltzTraP2 26.3.1"}, "notes": ["BoltzTraP2 interpolated the bands from 78 k-points that symmetry leaves distinct, and misses further points near the edges by about 2 meV.", "Each mass is that of one parabolic band with as many electrons and the same conductivity or Seebeck coefficient.", "While one sign of carrier conducts, the coefficient depends on how the relaxation time changes with energy, and not on its length. The second set of values has scattering in proportion to the density of states, which in doped crystals missed measurements by more, nearly always falling short, and sometimes had the wrong sign.", "The highest power factor is sought among the dopings of 10¹⁷ to 10²¹ per cm³ that give the coefficient the carriers' own sign, and leave the Fermi level within 0.5 eV of the gap.", "Doping only moves the Fermi level in the static crystal's bands, which is crude at 10²¹ per cm³. Phonon drag and polarons are left out, and whether the crystal can be so doped or so heated isn't calculated.", "The remaining notes are on the crystal's structure and ground state.", "r²SCAN puts Cu's and Ag's filled d levels too high, so such a compound's gap is typically 0.6 to 1.1 eV too narrow, and can close."], "caution": "Some of these results are doubtful; see the notes after them.", "values": {"net_doping_per_cm3": [1e+18, 1e+19, 1e+20, 1e+21], "seebeck_coefficient_microvolt_per_K": {"300 K": [-603, -406, -214, -71], "600 K": [-691, -493, -297, -118], "900 K": [-736, -538, -340, -150]}, "seebeck_coefficient_with_scattering_by_density_of_states_microvolt_per_K": {"300 K": [-553, -356, -170, -43], "600 K": [-641, -443, -249, -79], "900 K": [-688, -490, -293, -106]}, "conductivity_over_relaxation_time_1e18_per_ohm_m_s": {"300 K": [0.026, 0.26, 2.6, 24], "600 K": [0.025, 0.25, 2.5, 23], "900 K": [0.022, 0.22, 2.2, 20]}, "fermi_level_above_the_conduction_band_bottom_eV": {"300 K": [-0.12, -0.06, 0.01, 0.14], "600 K": [-0.29, -0.17, -0.04, 0.13], "900 K": [-0.49, -0.31, -0.12, 0.09]}, "conductivity_mass_in_electron_masses": {"300 K": [1.1, 1.1, 1.1, 1.2], "600 K": [1.1, 1.1, 1.1, 1.2], "900 K": [1.3, 1.3, 1.3, 1.4]}, "seebeck_mass_in_electron_masses": {"300 K": [2.3, 2.3, 2.3, 2.4], "600 K": [2.3, 2.3, 2.3, 2.2], "900 K": [2.2, 2.2, 2.2, 2.0]}, "highest_power_factor_over_relaxation_time_1e10_W_per_m_K2_s": {"300 K": 14, "600 K": 34, "900 K": 46}, "doping_at_that_power_factor_per_cm3": {"300 K": 3e+20, "600 K": 6e+20, "900 K": 7e+20}, "seebeck_coefficient_at_that_power_factor_microvolt_per_K": {"300 K": -136, "600 K": -154, "900 K": -175}, "gap_of_these_bands_eV": 2.16}, "structure": {"cell": {"a": 5.663}, "sites": [["Cu", "3c", 0, 0.5, 0.5], ["Nb", "1b", 0.5, 0.5, 0.5], ["Se", "4e", 0.2505, 0.2505, 0.2505]], "relaxed_in": "r²SCAN", "starting_structure": "a calculated one from the Materials Project"}, "ground_state": {"method": "r²SCAN", "program": "dft", "energy_above_hull_meV_per_atom": 0, "magnetic_order": "none"}, "notes_on_the_results": {"notes": ["The bands are r²SCAN's, corrected by a fit to HSE06's own levels at 46 k-points. Near the edges the fit misses a point that is left out of it by about 4 meV, on average.", "The bands have a gap of 2.16 eV, against a gap of 1.52 eV in r²SCAN with spin–orbit coupling.", "Within 0.3 eV of their bottom, the conduction bands have minima at X (3 valleys). Valleys with a barrier of under 15 meV between them count as one."], "on_the_method": {"known_error": "In our only tests with gaps over 1 eV in r²SCAN, on three oxides and TiCoSb, whose gaps reach 2.2 eV, it fell short of all 14 measured coefficients, typically by a third."}}, "run_times": {"this_property": ["r²SCAN+SOC single point with band energies, 4 runs (8 atoms, 54 k-points): from 14 s (bands at 4 k-points) to 30 s (bands at 11 k-points) on 4 vCPUs (AMD EPYC), summing to 90 s.", "r²SCAN+SOC single point with band energies (8 atoms, 54 k-points, bands at 84 k-points): 32 s on 16 vCPUs (AMD EPYC).", "Gaussian-process model of a hybrid's correction to the bands, 4 runs: 1 to 2 s each on 4 vCPUs (Intel Xeon), summing to 6 s.", "HSE06+SOC single point with band energies, 3 runs (8 atoms, 3×3×3 k-mesh, light settings): from 2.8 min (bands at 12 k-points) to 4.2 min (bands at 18 k-points) on 16 vCPUs (AMD EPYC), summing to 10 min.", "BoltzTraP2, band interpolation and Boltzmann transport (8 atoms, 18 bands, 78 irreducible k-points): 7 s on 4 vCPUs (Intel Xeon).", "BoltzTraP2, band interpolation and search for valleys (8 atoms, 18 bands, 78 irreducible k-points): 2 s on 4 vCPUs (Intel Xeon).", "Together these used 3.0 vCPU-hours."]}}